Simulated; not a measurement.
{"material": "amorphous SiO₂/largely crystalline HfO₂ with an oxide layer of 75% W and 25% Sr", "family": "dipole layers between amorphous silica and largely crystalline hafnia", "design": {"dopant": "W", "codopant": "Sr", "share": 25}, "added_cations_1e14_per_cm2": {"Sr": 1.81, "W": 5.44}, "method": "Learned potentials made this structure. NEP89 quenched the two films, and PET-MAD relaxed them, and then, with every mass set to 25 u, melted the middle of the stack at 5000 K, held it at 3200 K for 4.5 ps, cooled it to 1400 K in 9 ps and then to 100 K, and relaxed it. r²SCAN at 500 eV (PAW, Γ point, dipole correction) then relaxed it for up to 12 steps, towards 0.12 eV/Å. Atoms tagged 0 stayed where the potentials put them, and those tagged 2 moved as one body. The undoped stacks' and crystalline oxides' values were calculated beforehand in the DFT code, with the same PAW files. A threshold shift is the vacuum step of a blank, which is the same stack with a layer of HfO₂, less this stack's.", "check_against_measurements": "This method missed its check: for six elements, differences between mean shifts were 0.32 V off, where 0.25 was allowed and predicting no change gives 0.44. That supports a large change's direction, and not its size. The other quantities are unchecked. Measured with Sr alone, in other stacks: the most negative of five caps of unknown dose (Kirsch et al., Applied Physics Letters, 2008), whose shifts were 0.25 to 0.6 V in size (Sivasubramani et al., VLSI Symposium 2007). No measured shift was compared for W.", "limits": "There is no silicon channel, gate metal or fixed charge, and the layer was put at the interface by hand. The potentials have no explicit long-range electrostatics. PET-MAD's energies favour large dipoles more than r²SCAN's do, so it probably exaggerates differences between layers. The slab's free faces can set its gap. The melt's height is fixed by an assumed volume for each oxide, which the added thickness mostly repeats.", "note": "This is one small glass. Its step scatters from glass to glass by 0.6 to 1.2 V, depending on the layer, so only the mean of many is a prediction. A state's shares are as the DFT code divides it among the atoms, and another division would give other shares.", "zero_of_the_shifts": "The blank only adds HfO₂ to HfO₂, which should shift nothing, yet its vacuum step lies 0.26 ± 0.05 V from that of the stack with no layer, for an unknown cause. So the zero of these shifts is unsure by about that much, and those from the blank were mostly more negative than the measured ones.", "threshold_shift_of_all_cells_V": {"mean": -0.501, "standard_error": 0.077, "cells": 128, "mean_from_the_stack_with_no_layer": -0.236}, "r2SCAN": {"vacuum_step_hafnia_less_silica_eV": -1.44, "slab_gap_eV": 3.373, "highest_filled_state_shares": {"O": 0.95, "Si": 0.0, "Hf": 0.04, "W": 0.0, "Sr": 0.0}, "lowest_empty_state_shares": {"O": 0.39, "Si": 0.0, "Hf": 0.07, "W": 0.54, "Sr": 0.0}, "threshold_shift_V": 0.058, "largest_force_left_eV_per_angstrom": 0.073, "dopants": {"Sr": {"effective_coordination_number": 5.91, "oxygen_bond_angstrom": 2.6, "share_of_its_oxygens_on_Si": 0.33, "share_of_its_oxygens_on_Hf": 0.33}, "W": {"effective_coordination_number": 4.46, "oxygen_bond_angstrom": 1.827, "share_of_its_oxygens_on_Si": 0.19, "share_of_its_oxygens_on_Hf": 0.52}}, "Si_O_Si_bridges": 45, "oxygens_on_one_Si": 6, "O_O_bonds": 0}, "structure_from_the_learned_potentials": {"cell_angstrom": [10.5, 10.5, 31.0], "elements": "O O O O O O O O Si O Si O O O Si O Si O O Si O Si O O Si Si Si O O O Si O O O Si O Si O O O Si O O O O O O O O Si Si Si Si O Si O O O O Si O O Si O Si O Si O O O Si Si Hf O O Hf Hf O O O O Hf O O O O O Hf O Hf O O O O Hf O O Hf O Hf O Hf O O O O O O Hf O O O O Hf Hf Hf O Hf O O Hf O O O Hf O Hf O O O Hf Hf O O Hf O Hf O O O Hf O Hf O W O O O O O O O O O O W W O O Sr W O O O O Sr W W O O O O", "tags": "0010101011011011001010000001111001010101011010001010001011110011101010112121222212122121111211212112121222112222121121221121221221221121111212111111111111111111111111111111", "positions_angstrom": [[5.346, 7.885, 5.77], [6.791, 5.822, 6.171], [8.142, 9.244, 10.087], [0.037, 2.566, 6.986], [5.937, 5.477, 12.513], [3.437, 4.273, 8.405], [8.483, 4.943, 12.905], [1.665, 0.792, 6.018], [3.065, 9.244, 10.785], [7.698, 1.257, 10.696], [1.586, 2.216, 6.78], [7.464, 5.122, 10.379], [1.905, 10.07, 9.996], [2.336, 8.826, 7.516], [8.31, 0.266, 9.581], [1.807, 3.683, 10.158], [7.77, 0.373, 6.619], [4.191, 5.452, 6.146], [7.958, 1.657, 13.244], [1.474, 7.513, 7.993], [5.544, 1.691, 12.217], [8.383, 5.905, 6.44], [7.542, 0.557, 8.214], [5.347, 9.317, 7.966], [9.937, 8.491, 6.23], [5.214, 8.133, 9.081], [2.143, 9.734, 6.155], [3.181, 5.293, 13.474], [1.604, 0.858, 18.388], [3.767, 8.338, 9.7], [0.384, 10.16, 10.514], [5.153, 6.782, 8.166], [8.458, 3.424, 8.305], [0.566, 3.453, 12.267], [2.932, 2.97, 9.22], [4.026, 10.324, 11.467], [5.375, 6.476, 6.569], [7.857, 7.286, 12.004], [8.534, 5.994, 8.065], [2.385, 8.179, 11.816], [9.028, 3.075, 6.808], [6.854, 9.824, 12.266], [9.926, 4.665, 9.988], [8.937, 9.77, 6.32], [0.854, 5.957, 11.687], [9.098, 7.178, 5.693], [3.725, 9.862, 5.714], [1.899, 6.135, 7.213], [9.926, 0.299, 9.372], [8.52, 4.809, 9.176], [7.445, 5.7, 11.919], [2.922, 4.879, 6.974], [5.168, 9.394, 6.338], [10.449, 7.977, 7.685], [7.27, 8.605, 11.276], [0.84, 8.941, 5.451], [6.078, 7.962, 10.397], [0.398, 0.812, 11.639], [0.008, 8.651, 11.064], [1.143, 1.924, 12.505], [6.382, 10.398, 5.905], [2.355, 1.893, 8.166], [1.122, 7.438, 11.082], [4.011, 2.217, 10.15], [7.012, 0.97, 12.158], [8.192, 1.866, 6.111], [4.087, 1.444, 11.582], [2.261, 3.598, 6.182], [1.489, 7.11, 9.541], [8.988, 4.465, 5.956], [0.665, 4.475, 10.986], [8.606, 4.638, 14.512], [4.011, 2.46, 25.124], [9.879, 6.115, 21.014], [2.722, 4.213, 25.494], [7.504, 7.968, 18.584], [1.345, 4.212, 24.024], [0.223, 9.462, 23.727], [8.003, 5.955, 23.533], [7.997, 9.457, 23.533], [4.699, 5.151, 20.73], [4.007, 9.46, 25.124], [9.744, 5.647, 15.22], [5.476, 5.961, 23.726], [5.161, 7.71, 25.545], [6.841, 4.221, 21.982], [2.749, 9.46, 23.541], [6.365, 5.613, 16.933], [8.444, 9.372, 17.375], [0.339, 4.448, 20.208], [4.864, 6.126, 15.519], [7.967, 7.709, 25.485], [6.586, 9.356, 19.829], [6.939, 0.909, 18.353], [1.344, 7.713, 24.026], [7.14, 7.66, 21.957], [2.716, 0.71, 25.495], [2.977, 9.488, 21.226], [4.06, 7.828, 21.47], [4.013, 5.96, 25.122], [6.63, 0.65, 21.856], [6.596, 4.212, 24.019], [3.99, 0.839, 21.243], [10.408, 7.713, 25.549], [5.163, 4.211, 25.546], [2.719, 7.713, 25.497], [1.783, 4.297, 21.836], [1.777, 6.09, 19.833], [9.256, 9.46, 25.117], [2.753, 5.964, 23.54], [0.225, 2.462, 23.728], [5.472, 9.462, 23.729], [5.958, 2.568, 20.17], [9.258, 2.461, 25.117], [5.314, 0.48, 19.63], [0.224, 0.704, 19.991], [5.159, 0.711, 25.548], [2.636, 2.344, 21.412], [7.966, 0.713, 25.482], [10.406, 0.711, 25.546], [0.381, 7.665, 20.152], [1.434, 6.104, 16.41], [7.969, 4.214, 25.494], [4.348, 5.245, 18.039], [6.589, 0.712, 24.016], [7.999, 2.469, 23.533], [7.832, 9.526, 21.432], [0.228, 5.963, 23.733], [10.41, 4.21, 25.548], [1.505, 0.698, 21.85], [1.342, 0.712, 24.024], [9.257, 5.959, 25.119], [5.91, 7.52, 17.549], [2.506, 2.261, 16.081], [6.592, 7.712, 24.016], [1.53, 7.708, 21.892], [3.042, 6.2, 21.477], [9.344, 10.103, 13.89], [9.108, 8.652, 20.123], [2.751, 2.458, 23.542], [7.902, 5.83, 21.372], [5.473, 2.462, 23.728], [7.652, 2.44, 21.351], [9.019, 3.779, 20.71], [4.831, 5.089, 14.004], [10.052, 0.796, 16.222], [9.359, 3.257, 14.783], [8.31, 6.458, 17.19], [9.472, 1.441, 18.605], [7.156, 4.923, 15.177], [2.768, 1.924, 12.423], [0.667, 1.659, 14.01], [0.956, 2.543, 20.244], [0.028, 7.527, 18.101], [7.714, 1.288, 15.772], [9.343, 1.179, 14.552], [8.394, 0.655, 17.347], [10.359, 4.69, 18.175], [4.469, 1.31, 17.944], [3.466, 7.636, 17.381], [10.248, 6.077, 17.04], [3.432, 3.084, 19.608], [3.899, 9.564, 19.416], [4.843, 3.456, 14.495], [6.443, 4.016, 18.154], [1.434, 4.053, 14.803], [4.93, 4.069, 19.302], [2.881, 0.929, 17.158], [9.066, 0.77, 21.178], [7.295, 6.268, 19.59], [1.278, 9.437, 20.015], [3.016, 9.852, 16.368]]}, "structure_after_r2SCAN": {"cell_angstrom": [10.5, 10.5, 31.0], "elements": "O O O O O O O O Si O Si O O O Si O Si O O Si O Si O O Si Si Si O O O Si O O O Si O Si O O O Si O O O O O O O O Si Si Si Si O Si O O O O Si O O Si O Si O Si O O O Si Si Hf O O Hf Hf O O O O Hf O O O O O Hf O Hf O O O O Hf O O Hf O Hf O Hf O O O O O O Hf O O O O Hf Hf Hf O Hf O O Hf O O O Hf O Hf O O O Hf Hf O O Hf O Hf O O O Hf O Hf O W O O O O O O O O O O W W O O Sr W O O O O Sr W W O O O O", "tags": "0010101011011011001010000001111001010101011010001010001011110011101010112121222212122121111211212112121222112222121121221121221221221121111212111111111111111111111111111111", "positions_angstrom": [[5.346, 7.885, 5.77], [6.791, 5.822, 6.171], [8.141, 9.253, 10.092], [0.037, 2.566, 6.986], [5.952, 5.483, 12.601], [3.437, 4.273, 8.405], [8.487, 5.019, 13.014], [1.665, 0.792, 6.018], [3.061, 9.247, 10.793], [7.657, 1.264, 10.691], [1.586, 2.216, 6.78], [7.503, 5.112, 10.432], [1.891, 10.075, 10.019], [2.336, 8.826, 7.516], [8.303, 0.278, 9.59], [1.806, 3.675, 10.157], [7.77, 0.373, 6.619], [4.191, 5.452, 6.146], [7.982, 1.636, 13.231], [1.474, 7.513, 7.993], [5.526, 1.687, 12.24], [8.383, 5.905, 6.44], [7.542, 0.557, 8.214], [5.347, 9.317, 7.966], [9.937, 8.491, 6.23], [5.214, 8.133, 9.081], [2.143, 9.734, 6.155], [3.24, 5.107, 13.565], [1.388, 1.042, 18.448], [3.769, 8.354, 9.701], [0.377, 10.16, 10.558], [5.153, 6.782, 8.166], [8.458, 3.424, 8.305], [0.526, 3.442, 12.249], [2.932, 2.97, 9.22], [4.016, 10.325, 11.48], [5.375, 6.476, 6.569], [7.848, 7.296, 12.009], [8.534, 5.994, 8.065], [2.385, 8.171, 11.818], [9.028, 3.075, 6.808], [6.858, 9.827, 12.274], [9.945, 4.682, 9.959], [8.937, 9.77, 6.32], [0.872, 5.943, 11.687], [9.098, 7.178, 5.693], [3.725, 9.862, 5.714], [1.899, 6.135, 7.213], [9.923, 0.331, 9.427], [8.52, 4.809, 9.176], [7.45, 5.708, 11.972], [2.922, 4.879, 6.974], [5.168, 9.394, 6.338], [10.449, 7.977, 7.685], [7.266, 8.609, 11.277], [0.84, 8.941, 5.451], [6.082, 7.966, 10.392], [0.393, 0.764, 11.73], [0.002, 8.638, 11.078], [1.111, 1.926, 12.558], [6.382, 10.398, 5.905], [2.355, 1.893, 8.166], [1.124, 7.429, 11.084], [3.994, 2.216, 10.173], [6.995, 0.972, 12.161], [8.192, 1.866, 6.111], [4.062, 1.444, 11.608], [2.261, 3.598, 6.182], [1.493, 7.116, 9.541], [8.988, 4.465, 5.956], [0.664, 4.465, 10.976], [8.545, 4.733, 14.632], [3.938, 2.667, 25.332], [9.782, 6.318, 21.192], [2.65, 4.42, 25.702], [7.332, 8.13, 18.78], [1.273, 4.419, 24.233], [0.151, 9.669, 23.936], [7.931, 6.162, 23.742], [7.925, 9.664, 23.741], [4.603, 5.327, 20.972], [3.935, 9.667, 25.333], [9.655, 5.717, 15.393], [5.404, 6.168, 23.935], [5.089, 7.917, 25.754], [6.757, 4.412, 22.18], [2.677, 9.667, 23.75], [6.305, 5.752, 17.055], [8.346, 9.42, 17.49], [0.258, 4.645, 20.41], [4.769, 6.055, 15.648], [7.895, 7.916, 25.694], [6.493, 9.589, 20.003], [6.687, 0.956, 18.257], [1.272, 7.92, 24.234], [7.058, 7.87, 22.164], [2.644, 0.917, 25.704], [2.864, 9.698, 21.426], [3.95, 8.037, 21.691], [3.941, 6.167, 25.33], [6.564, 0.856, 22.098], [6.524, 4.418, 24.228], [3.9, 1.042, 21.4], [10.336, 7.92, 25.758], [5.091, 4.418, 25.755], [2.647, 7.92, 25.706], [1.679, 4.49, 22.042], [1.684, 6.285, 20.044], [9.184, 9.667, 25.325], [2.681, 6.171, 23.749], [0.153, 2.669, 23.936], [5.4, 9.669, 23.938], [5.934, 2.704, 20.294], [9.186, 2.668, 25.326], [5.164, 0.673, 19.718], [0.096, 0.924, 20.118], [5.087, 0.918, 25.757], [2.544, 2.536, 21.615], [7.894, 0.92, 25.69], [10.334, 0.918, 25.754], [0.283, 7.87, 20.317], [1.344, 6.185, 16.536], [7.897, 4.42, 25.703], [4.231, 5.427, 18.279], [6.517, 0.919, 24.225], [7.927, 2.676, 23.742], [7.735, 9.737, 21.616], [0.156, 6.17, 23.941], [10.338, 4.416, 25.756], [1.424, 0.914, 22.062], [1.27, 0.919, 24.232], [9.185, 6.166, 25.328], [5.802, 7.645, 17.663], [2.376, 2.387, 16.113], [6.52, 7.919, 24.224], [1.42, 7.918, 22.085], [2.946, 6.407, 21.68], [9.414, 10.111, 14.066], [8.983, 8.801, 20.291], [2.679, 2.665, 23.75], [7.814, 6.033, 21.58], [5.401, 2.669, 23.937], [7.568, 2.629, 21.551], [8.951, 3.964, 20.923], [4.897, 5.013, 14.119], [9.916, 0.979, 16.358], [9.23, 3.317, 14.891], [8.232, 6.578, 17.394], [9.221, 1.447, 18.766], [7.092, 5.069, 15.272], [2.74, 1.911, 12.455], [0.598, 1.747, 14.067], [0.891, 2.732, 20.385], [0.018, 7.673, 18.248], [7.6, 1.176, 15.736], [9.28, 1.219, 14.626], [8.227, 0.695, 17.4], [10.287, 4.862, 18.371], [4.23, 1.478, 18.076], [3.324, 7.702, 17.377], [10.174, 6.221, 17.208], [3.398, 3.264, 19.821], [3.769, 9.745, 19.616], [5.039, 3.379, 14.569], [6.352, 4.21, 18.313], [1.273, 4.163, 14.847], [4.865, 4.279, 19.515], [2.684, 1.071, 17.234], [8.985, 0.965, 21.376], [7.128, 6.46, 19.818], [1.139, 9.666, 20.228], [2.83, 9.971, 16.49]]}, "run_times": ["melt and quench of 2 cells with the learned potential PET-MAD, 64 runs (172 atoms): 2,326 to 5,954 s each on 4 vCPUs (AMD EPYC, Intel Xeon).", "r²SCAN relaxation, 128 runs (172 atoms): 147 to 1,812 s each on 16 vCPUs (AMD EPYC, Intel Xeon).", "HSE06 single point, 4 runs (172 atoms): 486 to 867 s each on 16 vCPUs (AMD EPYC, Intel Xeon)."]}